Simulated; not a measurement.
{"formula": "MgWO4", "space_group": "P2/c", "property": "point defect", "of": {"defect": "interstitial H"}, "method": {"name": "HSE06 supercell at one k-point, with the atoms held where r²SCAN left them after a search in PBEsol, and corrected for its size", "program": "VASP 6.6.1, with our DFT code for the band gap and the permittivities, and pydefect 0.10.1 for the correction", "known_error": "This sort of defect wasn't checked systematically, but donors' levels deeper than 0.1 eV were 0.3 eV from measured ones on average, and anion vacancies' 0.5 eV."}, "notes": ["Charges from +1 to −1 were calculated, in a supercell of 96 atoms whose images lie 11.0 Å apart. There, at one mean-value k-point, away from Γ, VASP relaxed twelve defect structures with PBEsol, and then, with r²SCAN, the best at each charge that the defect held. A relaxation stops, often at its first step in the second functional, once it is predicted to gain under 4 meV more in the first or 8 meV in the second, and that gain is counted. One that runs out of steps may have up to 50 meV left. The size correction (after Kumagai and Oba) uses a static permittivity of 10.9 to 18.2 by axis.", "Only its likeliest places were calculated, so a lower one may have been missed. Only the nearest neighbours are listed, so longer bonds may be left out.", "In such a compound of W, HSE06's gap may be too wide as well as too narrow, and the levels' depths err with it.", "The remaining notes are on the crystal's structure and ground state.", "In a wide-gap oxide of Ti, V, Nb, Ta, Mo or W, the gap in r²SCAN is typically 0 to 15% below the measured edge of absorption, by our tests."], "caution": "The crystal's structure or ground state is in some doubt; see the notes after the results.", "structure": {"cell": {"a": 4.685, "b": 5.687, "c": 4.923, "beta": 90.5}, "sites": [["Mg", "2e", 0, 0.1713, 0.25], ["W", "2f", 0.5, 0.6827, 0.25], ["O", "4g", 0.243, 0.1229, 0.5995], ["O", "4g", 0.284, 0.3926, 0.0633]], "relaxed_in": "r²SCAN", "starting_structure": "a measured one from the Crystallography Open Database"}, "values": {"host_band_gap_eV": 4.85, "stable_charges": [1, 0], "further_charges_may_be_stable": true, "transition_levels": [{"charges": "+1/0", "above_valence_band_eV": 4.08, "below_conduction_band_eV": 0.77}]}, "ground_state": {"method": "r²SCAN", "program": "our DFT code", "energy_above_hull_meV_per_atom": 0, "magnetic_order": "none"}, "notes_on_the_results": {"notes": ["VASP then ran HSE06 on two of the defect's structures and on the perfect cell, with the atoms held. Those are the states that were stable in r²SCAN or might become so, and the hybrid hasn't tested any other charge. The valence-band top is the perfect cell's highest level, moved by r²SCAN's step from its k-point to the true top, and the gap of 4.8 eV is HSE06's by our DFT code. These values leave out spin–orbit coupling, which narrows the ground state's gap by 0.02 eV.", "As the Fermi level rises through the gap, the defect's charge goes from +1 to 0. (+1/0) lies 4.08 eV above the valence-band top and 0.77 eV below the conduction-band bottom. No negative state was found to be stable in the gap (but no starting structure put a second electron into the first one's distortion).", "Counting from the valence-band top, the study from r²SCAN's energies, in the same gap, has (+1/0) at 3.79 eV. That study's energy at a charge of 0 isn't plain r²SCAN's, whose self-interaction tends to spread a carrier. The trapped electron's energy is taken from its orbital, as calculated in the same structure without that carrier.", "At a charge of +1, it has 1 O at 1.04 Å. At a charge of 0, with one unpaired electron and 80% of the atoms' spin on one W, it has 1 O at 1.00 Å.", "With self-interaction taken out, the study in r²SCAN traps an electron 1.06 eV from the conduction-band bottom, at a charge of 0. Methods can differ by half an eV or more on such a carrier, even on one structure.", "The remaining notes are on the crystal's structure and ground state.", "Only estimates put some other structures of this formula higher, so one may still be lower. They rest partly on a stored DFT result in our DFT code's r²SCAN, and partly on a structure that a learned potential relaxed, and DFT didn't."]}, "run_times": {"this_property": ["Our DFT code, r²SCAN single point (12 atoms, 72 k-points): 5 s on 4 vCPUs (AMD EPYC).", "Our DFT code, HSE06 single point with band energies (12 atoms, 48 k-points, bands at 4 k-points): 36 s on 16 vCPUs (AMD EPYC).", "Our DFT code, r²SCAN single point with band energies (12 atoms, 160 k-points, bands at 4 k-points): 8 s on 4 vCPUs (AMD EPYC).", "Our DFT code, r²SCAN DFPT Γ-point phonons, permittivity and Born charges with their ground state (12 atoms, 72 k-points, further k-points of its own for the field's response): 18 s on 16 vCPUs (AMD EPYC).", "pydefect, finite-size charge corrections, 21 runs: 2 to 4 s each on 4 vCPUs (AMD EPYC), summing to 55 s.", "Its runs, timed or not, include those on the perfect crystal, and the semilocal search for the defect's structures."]}}